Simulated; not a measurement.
{"property": "adsorption energy", "adsorbate": "GaMe3", "adsorbate_name": "trimethylgallium", "adsorbate_formula": "C3H9Ga", "surface": "bare NiO(100)", "series": ["Adsorption of GaMe3 on bare oxides, changing the oxide"], "definition": "The energy of the slab with one adsorbate, less those of the relaxed clean slab and the free adsorbate, so that a negative one means binding. It has no zero-point, thermal or spin–orbit term.", "method": "Plane-wave PAW DFT, with a dipole correction and Gaussian smearing of 0.01 eV, extrapolated to none. r²SCAN+rVV10 relaxed the slabs at a cutoff of 570 eV with the Γ point. rev-vdW-DF2, RPBE-D3 and HSE06-D3 are self-consistent single points on those structures, at 510 eV. D3 is the dftd3 library's, with zero damping for RPBE and Becke–Johnson damping for HSE06. The free adsorbate is in a box, at Γ, relaxed from a conformer that the learned potential OrbMol chose. The DFT code's cutoffs are the middle of a smooth edge, and its single points have its search for lower electronic states. Its runs with the adsorbate are spin-polarised, with a free moment.", "slab": "The slab was cut from the bulk crystal, with 3 planes, of which the lowest is held. Its (111) planes of Ni have opposed moments, and the lattice is cubic, at that state's relaxed volume. Its back is bare and relaxed. Its cell has 48 Ni and 48 O, and one adsorbate on one side, which is 0.73 per nm².", "search": "The learned potential PET-MAD with D3, the learned potential PET-OMat with D3 and another learned potential proposed poses from 320 starts and 96 further moves. DFT took a few steps in 10 trials, and went on to relax 2. The search was for the whole molecule, and didn't look for its reactions, whose products may lie much lower. Starts were put in contact, so a barrier may lie between the gas and a structure here.", "known_errors": "Against 25 measured energies of small molecules on bare MgO, TiO₂ and ZnO, r²SCAN+rVV10 passed our check. It missed them by 0.12 eV on average (20% of their mean), always binding too strongly, and changes between like cases by 0.08 eV (23%). The other methods' errors in the energies were 9% in rev-vdW-DF2, 17% in RPBE-D3, 24% in HSE06-D3 and 19% in ωB97M-V. None of those adsorbates had Ga, so this case counts as unchecked. In 76 adsorptions of molecules on silicon and, less often, its oxide and nitride, mostly weak ones, the mean differences from our values corrected to CCSD(T) were 8% (0.05 eV) for r²SCAN+rVV10, 10% for rev-vdW-DF2, 12% for ωB97M-V, 15% for RPBE-D3 and 17% for HSE06-D3. In 70 random cases, two searches that were at least as thorough as this one differed by over 0.05 eV in five (by up to 1.2 eV, or about 50%), and in a sixth only one of them found a minimum with the molecule whole. So a lower structure is missed in a few per cent or more. In 25 cases, 1.3 to 2 times the area moved the energy by 0.02 eV on average (1%), and 0.19 at most. In 27 cases on nine crystalline faces, a slab half as thick again moved it by 0.01 eV on average (1%) and 0.08 at most, but on rutile TiO₂(110) the thickness moved it by up to 0.3 eV (12%).", "notes": ["No Hubbard U is applied to Ni."], "adsorption_energy_eV": {"r²SCAN+rVV10": -1.64, "rev-vdW-DF2": -1.22, "RPBE-D3": -1.28, "HSE06-D3": -1.56}, "agreement": "The 4 functionals agree on the sign. They span 0.42 eV, or 26% of r²SCAN+rVV10's value.", "log10_of_the_desorption_rate_per_s": {"about": "Only an estimate, which takes the binding energy for the barrier. Its prefactor of 1e16 per second is assumed, and could be off by two or three powers of ten. Each 0.1 eV of error in the energy is about another, and r²SCAN+rVV10 mostly binds too strongly, so the true rate is probably higher, and may lie outside the range. A reaction may come first.", "150 °C": {"r²SCAN+rVV10": -4, "range_over_the_functionals": [-4, 1]}, "300 °C": {"r²SCAN+rVV10": 2, "range_over_the_functionals": [2, 5]}}, "in_r²SCAN+rVV10": {"geometry": {"about": "A bond here is a distance within 0.4 Å of the sum of two covalent radii, or 0.3 Å with H.", "binding": "Its Ga is bonded to 1 Ni and 1 O of the surface; 1 of its C is bonded to 1 Ni of the surface.", "bonds_to_the_surface": {"adsorbate Ga (which had bonds to 3 C) to surface O (which had bonds to 5 Ni)": {"ang": [2.02], "bond_index_ICOBI": [0.48]}, "adsorbate Ga (which had bonds to 3 C) to surface Ni (which had bonds to 5 O)": {"ang": [2.69], "bond_index_ICOBI": [0.07]}, "adsorbate C (which had bonds to 1 Ga and 3 H) to surface Ni (which had bonds to 5 O)": {"ang": [2.4], "bond_index_ICOBI": [0.12]}}, "height_of_its_lowest_Ga_over_the_outermost_Ni_and_O_ang": 2.09, "its_most_changed_bonds_free_and_adsorbed_ang": {"Ga–C": [[1.96, 2.039], [1.96, 1.99], [1.96, 1.989]], "C–H": [[1.09, 1.103], [1.093, 1.102], [1.094, 1.1], [1.093, 1.09]]}, "angles_free_and_adsorbed_deg": {"at its bonded Ga": [[119.9, 120.0, 120.1], [109.2, 109.3, 121.3]]}, "largest_move_in_the_slab_but_for_H_ang": {"Ni": 0.11}, "shortest_distance_to_its_periodic_images_ang": 6.84}, "parts_of_the_energy_eV": {"straining_the_slab": 0.16, "straining_the_adsorbate": 0.52, "joining_the_two_in_those_shapes": -2.32}, "rVV10's_term_within_the_whole_eV": -0.52, "bader_charges_e": {"net_on_the_adsorbate's_atoms": 0.02, "at_its_closest_bonds_before_and_after": {"surface O (which had bonds to 5 Ni)": [-1.25, -1.3], "adsorbate Ga (which had bonds to 3 C)": [1.31, 1.4], "adsorbate C (which had bonds to 1 Ga and 3 H)": [-0.41, -0.47], "surface Ni (which had bonds to 5 O)": [1.25, 1.23]}}, "dipole_of_the_free_adsorbate_debye": 0.0, "shift_of_the_vacuum_level_on_adsorption_eV": 0.02, "moments_muB": {"free_adsorbate": 0.0, "clean_slab": 0.0, "slab_with_the_adsorbate": 0.0, "of_which_on_the_adsorbate_by_hirshfeld": -0.06, "sum_of_the_slab's_atoms'_sizes_clean_and_covered": [77.9, 77.9]}, "structure": {"about": "In Å, from the slab's nearest atom, with z along the outward normal.", "cell_ang": [[11.737, 0.0, 0.0], [0.0, 11.737, 0.0], [0.0, 0.0, 25.0]], "adsorbate": ["Ga 0.26 0.26 1.99", "C 0.94 -1.52 2.57", "H 0.19 -2.30 2.54", "H 1.28 -1.40 3.60", "H 1.83 -1.90 2.04", "C 1.68 1.67 2.37", "H 1.55 1.55 3.45", "H 1.48 2.73 2.17", "H 2.73 1.46 2.18", "C -1.51 0.93 2.58", "H -1.90 1.82 2.05", "H -2.30 0.17 2.54", "H -1.39 1.26 3.61"], "nearest_atoms_of_the_slab": ["O 0.00 0.00 0.00", "Ni 1.50 -1.49 -0.06", "Ni -1.49 1.50 -0.07", "Ni 1.53 1.52 -0.02", "O 2.96 -2.94 -0.10", "O -2.94 2.96 -0.10", "O 2.97 0.00 -0.11", "O 0.00 2.97 -0.11", "O 0.00 -2.93 -0.12", "O -2.93 0.00 -0.12", "O 2.97 2.97 -0.13", "Ni 1.48 4.42 -0.12", "Ni 4.42 1.48 -0.12", "Ni -1.49 -1.49 -0.12", "Ni 1.47 -4.40 -0.11", "Ni -4.40 1.48 -0.11", "Ni 4.42 -1.46 -0.12", "Ni -1.46 4.42 -0.12", "Ni -4.40 -1.46 -0.12", "Ni -1.46 -4.40 -0.12"]}}, "orbital_levels_from_the_vacuum_eV": {"about": "A thin slab's edges differ from a thick crystal's, and may be those of either face. An empty level within 1.2 eV of the vacuum is left out.", "r²SCAN+rVV10": {"clean_slab_over_the_whole_zone": {"highest_filled": -4.78, "lowest_empty": -2.9}, "free_adsorbate": {"highest_filled": -6.41}, "with_the_adsorbate_on_the_mesh": {"highest_filled": -4.8, "lowest_empty": -2.93, "shares_of_those_on_the_adsorbate": [0.0, 0.01]}}, "HSE06": {"clean_slab_over_the_whole_zone": {"highest_filled": -5.59, "lowest_empty": -2.0}, "free_adsorbate": {"highest_filled": -7.02}, "with_the_adsorbate_on_the_mesh": {"highest_filled": -5.7, "lowest_empty": -2.06, "shares_of_those_on_the_adsorbate": [0.0, 0.06]}}}, "runs_below": "They are those on the slab with its adsorbate, and any that ran out of memory. The references' had like inputs, and are left out with their warnings. The first steps were stopped after six on purpose, which the DFT code can call a failure.", "run_times": ["relaxations with a learned potential, and not DFT (109 atoms): 34 s on one shared H100.", "search for poses with the learned potential PET-MAD-S 1.6.0 and D3 (109 atoms): 1,119 s on 16 vCPUs (AMD EPYC).", "search for poses with the learned potential PET-OMat-S 1.0.0 and D3 (109 atoms): 727 s on 16 vCPUs (AMD EPYC).", "r²SCAN+rVV10 first steps from several poses in the DFT code, 3 runs (109 atoms): 716 to 1,548 s each on 8 vCPUs (Intel Xeon).", "r²SCAN+rVV10 relaxation, 2 runs (109 atoms): 63 to 349 s each on 8 vCPUs (AMD EPYC).", "r²SCAN+rVV10 single point (109 atoms): 923 s on 8 vCPUs (Intel Xeon).", "rev-vdW-DF2 and RPBE single points (109 atoms): 468 s on 8 vCPUs (Intel Xeon).", "run in the DFT code that needed more memory: 1,867 s on 8 vCPUs (Intel Xeon).", "HSE06 single point (109 atoms): 1,143 s on 16 vCPUs (Intel Xeon)."]}